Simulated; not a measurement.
{"formula": "Cu12Al3Si", "space_group": "P4/mmm", "property": "optical response and colour of a metal", "method": {"name": "r²SCAN", "program": "dft", "known_error": "In our tests on 21 metals, its reflectance near 633 nm missed the measured one by 4 percentage points in the median, but by 19 to 28 in copper, TiN and AuAl₂, and in an earlier test by 38 in VN."}, "notes": ["The spectrum is that of independent particles, without local fields or spin–orbit coupling. The free electrons' damping isn't calculated, but taken as 0.1 eV. The transitions between bands are smeared by 0.1 eV, and their lifetimes, which would smooth peaks and dips, are left out.", "A reflectance is a flat surface's at normal incidence, and the colour is that of its mirror reflection in daylight. They and ε are means over polarisations. The film is free-standing and has that mean ε, and the sunlight is AM1.5G. The sphere is far smaller than the wavelength, and a value for a range is a mean over photon energy. The dip is the lowest clear local minimum from 390 to 750 nm, and its place is only rough.", "r²SCAN puts the filled d bands of Cu too high, so any transitions from them begin too low, in a true metal by some tenths of an eV.", "The lowest plasmon is taken as the first energy at which ε₁ rises through zero with an ε₂ under 2, or under 5 if that zero is sharp. The strongest peak of energy loss can lie far higher. Over 8 eV ε₁ often grazes zero, so the plasmon can be many eV wide, and another zero could have counted. Its energy hasn't been tested against measurement."], "values": {"unscreened_plasma_energy_of_free_electrons_eV": 7.77, "least_unscreened_plasma_energy_over_polarisations_eV": 7.39, "polarisation_of_plasmon_and_onset": "none, as they are those of the mean ε", "lowest_plasmon_eV": 18.01, "interband_onset_eV": null, "reflectance_percent": {"450 nm": 51, "550 nm": 50, "633 nm": 72, "650 nm": 74}, "permittivity_at_633_nm": {"ε1": -10, "ε2": 7.4}, "dip_in_reflectance": {"wavelength_nm": 520, "reflectance_percent": 46}, "interband_ε2": {"0.5 eV": 56, "0.75 eV": 21, "1 eV": 10, "1.25 eV": 5.2, "1.5 eV": 4.0, "2 eV": 6.4, "3 eV": 11, "5 eV": 7.0}, "plasmonic_quality_−ε1/ε2_at_633_nm": 1.4, "colour_CIELAB": {"L*": 79, "a*": 14, "b*": 5, "C*": 15}, "sunlight_absorbed_by_an_opaque_piece_percent": 24, "daylight_through_a_10_nm_film_percent": 44, "width_of_hyperbolic_range_eV": 0.0, "absorption_of_a_small_sphere_in_water_um2_per_um3": {"400 to 700 nm": 24, "700 to 1350 nm": 1.9}, "mean_interband_ε2_from_800_to_2500_nm": 15}, "structure": {"cell": {"a": 3.631, "c": 14.506}, "sites": [["Cu", "1a", 0, 0, 0], ["Cu", "1b", 0, 0, 0.5], ["Cu", "2g", 0, 0, 0.2528], ["Cu", "4i", 0, 0.5, 0.1261], ["Cu", "4i", 0, 0.5, 0.3789], ["Al", "1c", 0.5, 0.5, 0], ["Al", "2h", 0.5, 0.5, 0.2516], ["Si", "1d", 0.5, 0.5, 0.5]], "relaxed_in": "r²SCAN", "starting_structure": "a calculated one from the Alexandria database"}, "ground_state": {"method": "r²SCAN", "program": "dft", "energy_above_hull_meV_per_atom": 16, "magnetic_order": "none"}, "notes_on_the_results": {"notes": ["The free electrons' plasma energy is 7.77 eV (8.0 across c and 7.4 along c). With the transitions between bands, the lowest plasmon lies at 18.01 eV, where the mean ε₁ rises through zero and ε₂, with the free electrons' part, is 0.73.", "Up to 8 eV, the mean ε₂ of the transitions between bands has a local peak of 12 at 2.7 eV. It is already over 1 at 0.3 eV, the lowest energy that is looked at, so no onset is given. A clear window, in which it stays under 1 just above the plasmon, is looked for only where the plasmon lies under 5 eV.", "Between 0.5 and 5 eV, a small sphere of it in water absorbs with its most prominent peak at 2.21 eV, where its cross-section for each volume is 32 μm² per μm³ and ε is −4.9 + 6.8i for the polarisation that absorbs most. By 5 eV that cross-section has risen further, to 65. The sphere's plasmon needs ε₁ near −3.5 and a small ε₂.", "From 4.75 eV to 4.93 eV, ε₁ is negative for one polarisation and positive for another. But to count as hyperbolic it has to be larger in size than ε₂ in both, and no such range is 0.05 eV wide. Within that stretch it comes nearest at 4.84 eV, where ε is −0.88 + 6.5i across c and 0.22 + 6.9i along c."]}, "run_times": {"this_property": ["r²SCAN single point with independent-particle optics (16 atoms, 288 k-points, 186 bands, k·p interpolation between the k-points): 1.9 min on 4 vCPUs (AMD EPYC)."]}}